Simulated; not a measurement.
{"what": "The least recoil energy that knocks Si off a surface, as in sputtering and in the ion step of plasma atomic layer etching", "surface": "α-cristobalite SiO₂(101) with 4.9 F per nm², then modified (added HF: 1 in the cell, or 0.6 per nm²)", "kick": "It's given to the Si atom, and not to the ligands that hang on it, along the outward normal.", "series": "Other records change the material, its ending, the modifier, its coverage, the kicked atoms or the angle.", "method": "Born–Oppenheimer molecular dynamics in plane-wave PAW DFT, with r²SCAN in VASP, a cutoff of 400 eV and no dipole correction. It has Γ alone, Gaussian smearing of 0.08 eV, whose free energy it follows, and the PAW files F, H, O and Si.", "search": "The kicked atoms are given one common velocity, and the rest start still, at 0 K. Velocity Verlet moves them on VASP's forces, with no thermostat and a time step that keeps each move under about 0.1 Å. As bonds stretch, the electrons are solved again from spin-polarised starts, and a lower state is taken. A trial near the threshold then goes back to about where that state became the lower. The energy that it still gains is added to the outward motion of the kicked atoms and their ligands. A trial ends once the leading atom has turned back, or has come clear, with whatever it carries, by 2.5 Å more than the covalent radii's sum and at least 4 Å, or by 0.8 Å less once it's over the whole slab and pulled by under 0.2 eV/Å. One that does neither in 1.6 ps or 700 steps, or that nears the slab's next image, counts as not leaving. One that is clear counts as leaving if it has energy to spare. That is its kinetic energy along the normal, less the binding that remains and the numerical drift of the total energy, of which a hot molecule, or one with atoms that weren't kicked, is charged only its rise's share. The binding comes from the slab and the fragment calculated apart, each neutral and as it stands. Kicks are tried until one that takes it off and one that doesn't lie within 6%. That assumes that a stronger kick never does less, which can fail where the atom runs into others or can take them with it. Where that seemed likely, a weaker kick was tried too.", "limits": "This is one site and one direction, and counts only the first flight. What leaves is taken to be neutral, and the electrons stay in their lowest state that was found. Their total spin is free to change, which a real flight may be too quick for, and would then cost more. There are no vibrations, which would spread the threshold, and no spin–orbit coupling, which would lower it for a heavy open-shell atom. It isn't the ion energy at which sputtering begins, since an ion passes on only part of its energy, and that has to be turned outwards.", "check_against_measurements": "Three thresholds in r²SCAN were checked against electron-beam damage. A threshold's largest part is the energy to free an atom, which was checked by 24 elements' cohesive energies, without zero-point or spin–orbit terms. In r²SCAN those are a mean of 0.36 eV (6%) off, and the differences between elements 0.51 eV (25%), of which 94% have the right sign. The three thresholds meet the marks that were set beforehand, and those differences miss theirs, of 20%. Neither check has a surface of this sort, so it's unchecked.", "slab": "F₉H₉O₅₆Si₃₂, over 163 Å². The slab was cut from the bulk crystal, with two sheets of tetrahedra. Its lowest layers are held at the bulk's places, and their cut bonds are capped with H. Its top was annealed with the learned potential PET-MAD-S 1.6, and r²SCAN+rVV10 then chose among several forms. The modified layer is the lowest, in r²SCAN+rVV10 in our DFT code, of those that learned potentials proposed after 3,459 trial structures. A plasma leaves a layer that is less ordered, and often thicker. Its lattice is r²SCAN+rVV10's, from our DFT code. Its free atoms were relaxed in r²SCAN in VASP, to a largest force of 0.03 eV/Å.", "threshold_in_r²SCAN": {"eV": 19.8, "between_eV": [19.33, 20.33], "found": "as the middle of those two kicks, to within 2.5%", "the_Si_leaves_just_above_it_as": "SiF(OH)"}, "the_kicked_atoms": {"about": "In r²SCAN, before the kick. Bonds are judged by distance, up to 1.25 times the covalent radii's sum, but none is counted between a compound's cations, and only one for an H on a non-metal. Bader's charges scatter by about 0.1 e between like atoms.", "kicked_mass_Da": 28.1, "depth_of_the_Si_under_the_highest_atom_Å": 1.47, "bonds_to_the_rest_Å": {"Si–O": [1.61, 1.61, 1.61], "Si–F": [1.59]}, "in_the_way": "Going straight, a kicked Si would pass 1.27 Å from F 102. They're 1.59 Å apart at rest, and their covalent radii sum to 1.68. That atom is carried off too.", "Bader_charges_e": {"the_kicked_Si": 3.24, "mean_of_the_atoms_that_hold_it": {"F": -0.84, "O": -1.56}}, "the_slab's_gap_on_these_k_points_eV": 7.02}, "frozen_removal_energy": {"about": "The energy to take the kicked atoms far away with every atom frozen, theirs and the slab's, as single points on the r²SCAN structure. The slab and the free atoms are each neutral, and each the lowest that a few starting spins led to. The other methods start from r²SCAN's electronic states, and only rVV10 has long-range dispersion. Nothing relaxes, so it's more than a desorption energy.", "eV": {"r²SCAN": 21.91, "r²SCAN+rVV10": 22.03, "PBEsol": 22.07, "RPBE": 20.23, "HSE06": 21.83}, "the_methods": "agree that it costs energy", "spread_eV": 1.84, "spread_%_of_r²SCAN's": 8.4, "moments_in_r²SCAN_μB": {"free Si": 2, "the slab that is left": 4.0}}, "trials_in_r²SCAN": [{"kick_eV": 15.0, "outcome": "the Si turned back", "after_fs": 101, "steps_calculated": 94, "highest_rise_of_its_centre_with_any_ligands_still_near_it_Å": 1.48, "gained_by_changes_of_spin_state_eV": 0.03, "drift_of_the_total_energy_%_of_the_kick": 0.6}, {"kick_eV": 18.37, "outcome": "the Si turned back", "after_fs": 119, "steps_calculated": 103, "highest_rise_of_its_centre_with_any_ligands_still_near_it_Å": 2.1, "gained_by_changes_of_spin_state_eV": 0.07, "drift_of_the_total_energy_%_of_the_kick": 0.8}, {"kick_eV": 19.33, "outcome": "the Si turned back", "after_fs": 130, "steps_calculated": 134, "highest_rise_of_its_centre_with_any_ligands_still_near_it_Å": 2.59, "gained_by_changes_of_spin_state_eV": 0.09, "drift_of_the_total_energy_%_of_the_kick": 1.0}, {"kick_eV": 20.33, "outcome": "SiF(OH) leaves", "after_fs": 78, "steps_calculated": 66, "highest_rise_of_its_centre_with_any_ligands_still_near_it_Å": 2.71, "kinetic_energy_along_the_normal_eV": 2.79, "binding_that_remains_eV": 0.15, "spare_eV": 2.63, "gained_by_changes_of_spin_state_eV": 0.12, "drift_of_the_total_energy_%_of_the_kick": 0.1}, {"kick_eV": 22.5, "outcome": "Si(OH)F leaves", "after_fs": 57, "steps_calculated": 55, "highest_rise_of_its_centre_with_any_ligands_still_near_it_Å": 2.33, "kinetic_energy_along_the_normal_eV": 4.53, "binding_that_remains_eV": 0.11, "spare_eV": 4.39, "gained_by_changes_of_spin_state_eV": 0.01, "drift_of_the_total_energy_%_of_the_kick": 0.3}, {"kick_eV": 30.97, "outcome": "SiF(OH) leaves, and is so stretched that it may come apart", "after_fs": 45, "steps_calculated": 52, "highest_rise_of_its_centre_with_any_ligands_still_near_it_Å": 2.46, "kinetic_energy_along_the_normal_eV": 9.22, "binding_that_remains_eV": 0.04, "spare_eV": 9.11, "gained_by_changes_of_spin_state_eV": 0.03, "drift_of_the_total_energy_%_of_the_kick": 0.4}], "least_energy_of_a_particle_that_could_give_the_kick": {"about": "By the kinematics of one elastic head-on collision, from the r²SCAN threshold. They hold only for one direct hit from behind the atom, as by an electron that has crossed a thin foil, and aren't thresholds for a plasma's ions.", "an_ion_eV": {"He": 45.4, "Ne": 20.4, "Ar": 20.5, "Kr": 26.4, "Xe": 34.2}, "an_electron_keV": 210.0}, "tests_of_the_method": {"The frozen removal energy in r²SCAN on a shifted 2×2 mesh": {"eV": 21.91, "difference_eV": 0.0, "difference_%": 0.0}}, "structure": {"about": "In Å, with atoms counted from 0.", "cell": [[12.857, 0.0, 0.0], [-2.052, 12.692, 0.0], [0.0, 0.0, 23.0]], "symbols": ["O", "O", "O", "O", "Si", "Si", "Si", "Si", "O", "O", "O", "O", "Si", "Si", "Si", "Si", "O", "O", "O", "O", "O", "O", "O", "O", "Si", "Si", "Si", "Si", "O", "O", "O", "O", "H", "H", "H", "H", "H", "H", "H", "H", "Si", "Si", "Si", "Si", "O", "O", "O", "O", "O", "O", "O", "O", "O", "O", "O", "O", "O", "O", "O", "O", "Si", "Si", "Si", "Si", "O", "O", "O", "O", "Si", "Si", "Si", "Si", "O", "O", "O", "O", "O", "O", "O", "O", "Si", "Si", "Si", "Si", "O", "O", "O", "O", "Si", "Si", "Si", "Si", "O", "O", "O", "O", "F", "F", "F", "F", "F", "F", "F", "F", "F", "H"], "positions": [[7.535, 10.621, 3.332], [5.86, 1.102, 3.332], [11.262, 7.448, 3.332], [2.133, 4.275, 3.332], [8.264, 12.061, 3.355], [6.589, 2.542, 3.355], [-0.866, 8.888, 3.355], [2.862, 5.715, 3.355], [9.266, 0.518, 3.774], [5.539, 3.691, 3.774], [10.942, 10.037, 3.774], [1.812, 6.864, 3.774], [3.929, 9.813, 3.843], [2.254, 0.294, 3.843], [7.656, 6.64, 3.843], [11.383, 3.467, 3.843], [5.402, 9.162, 3.898], [1.675, 12.335, 3.898], [9.129, 5.989, 3.898], [0.0, 2.816, 3.898], [4.058, 11.358, 4.29], [2.383, 1.84, 4.29], [7.785, 8.186, 4.29], [11.512, 5.013, 4.29], [6.907, 9.536, 4.345], [5.232, 0.017, 4.345], [10.634, 6.363, 4.345], [1.505, 3.19, 4.345], [9.48, 12.096, 4.414], [7.806, 2.577, 4.414], [0.351, 8.923, 4.414], [4.078, 5.75, 4.414], [8.755, 12.333, 2.0], [7.08, 2.814, 2.0], [-0.375, 9.16, 2.0], [3.353, 5.987, 2.0], [3.405, 9.703, 2.474], [1.73, 0.184, 2.474], [7.132, 6.53, 2.474], [10.859, 3.357, 2.474], [9.104, 1.72, 4.847], [5.376, 4.893, 4.847], [10.776, 11.235, 4.855], [1.652, 8.066, 4.849], [2.953, 9.022, 4.863], [-0.776, 12.191, 4.863], [6.682, 5.845, 4.865], [10.407, 2.676, 4.865], [6.938, 10.148, 5.842], [5.234, 0.629, 5.845], [10.671, 6.96, 5.845], [1.506, 3.809, 5.843], [8.907, 1.146, 6.342], [5.173, 4.323, 6.343], [10.575, 10.652, 6.346], [1.489, 7.483, 6.347], [5.676, 8.503, 7.424], [1.799, 11.683, 7.344], [9.344, 5.28, 7.386], [0.136, 2.183, 7.36], [6.38, 9.955, 7.342], [4.646, 0.397, 7.329], [10.093, 6.704, 7.322], [0.929, 3.59, 7.334], [5.268, 11.091, 7.66], [3.638, 1.588, 7.732], [8.623, 8.659, 10.41], [-0.079, 4.787, 7.735], [9.471, 1.284, 7.853], [5.754, 4.479, 7.845], [-1.724, 10.832, 7.855], [2.052, 7.68, 7.854], [10.938, 0.624, 7.963], [7.216, 3.805, 7.943], [-0.266, 10.151, 7.985], [3.529, 7.047, 8.008], [2.165, 9.241, 8.24], [-1.546, 12.406, 8.205], [5.914, 6.029, 8.266], [9.61, 2.832, 8.293], [5.058, 7.381, 8.388], [1.246, 10.554, 8.349], [8.723, 4.166, 8.37], [12.451, 1.028, 8.341], [7.544, 10.132, 8.424], [5.841, 0.404, 8.417], [11.27, 6.809, 8.409], [2.135, 3.604, 8.407], [5.11, 12.252, 8.773], [3.454, 2.776, 8.81], [8.682, 10.02, 9.556], [-0.262, 5.979, 8.811], [8.449, 0.52, 8.829], [4.742, 3.736, 8.85], [10.141, 10.126, 8.895], [1.031, 6.931, 8.851], [5.146, 7.905, 9.882], [1.332, 11.11, 9.825], [8.744, 4.73, 9.846], [12.522, 1.568, 9.823], [4.943, 11.603, 10.2], [3.265, 2.179, 10.254], [8.479, 11.278, 10.504], [-0.462, 5.376, 10.252], [9.018, 7.828, 7.606], [7.903, 8.494, 11.024]], "held_atoms": [0, 1, 2, 3, 4, 5, 6, 7, 8, 9, 10, 11, 12, 13, 14, 15, 16, 17, 18, 19, 20, 21, 22, 23, 24, 25, 26, 27, 28, 29, 30, 31, 32, 33, 34, 35, 36, 37, 38, 39], "kicked_atoms": [90], "direction_of_the_kick": [0, 0, 1], "moves_of_over_0.2_Å_by_the_end_of_the_trial_at_20.33_eV": {"O 54": [-0.16, -0.01, 0.13], "O 57": [-0.21, -0.01, 0.01], "O 66": [-0.09, 0.11, 2.31], "Si 70": [-0.17, -0.02, 0.23], "O 74": [-0.17, -0.1, 0.33], "O 84": [-0.09, 0.04, 0.22], "Si 90": [0.85, 0.2, 3.28], "O 94": [0.04, 0.09, 0.42], "F 102": [-0.13, 0.08, 2.28], "H 105": [0.69, -0.36, 0.94]}}, "run_times": ["r²SCAN relaxation in VASP (106 atoms): 498 s on 32 vCPUs (AMD EPYC).", "single point in VASP (r²SCAN), 7 runs (102 to 106 atoms): 65 to 1,565 s each on 32 vCPUs (AMD EPYC, Intel Xeon).", "single points of a free atom or molecule in VASP, in several spin states (r²SCAN), 4 runs (1 to 4 atoms): 33 to 482 s each on 16 vCPUs (AMD EPYC, Intel Xeon).", "a leg of a r²SCAN trajectory in VASP, 18 runs (106 atoms): 1,161 to 7,701 s each on 32 vCPUs (AMD EPYC, Intel Xeon).", "single points in VASP (r²SCAN, r²SCAN+rVV10, PBEsol, RPBE), 2 runs (105 to 106 atoms): 133 to 814 s each on 32 vCPUs (Intel Xeon).", "single points of a free atom or molecule in VASP, in several spin states (r²SCAN, r²SCAN+rVV10, PBEsol, RPBE) (1 atoms): 51 s on 16 vCPUs (AMD EPYC).", "r²SCAN single point in VASP, with Bader's charges by critic2 (106 atoms): 120 s on 32 vCPUs (AMD EPYC).", "single points in VASP (r²SCAN, HSE06), 2 runs (105 to 106 atoms): 415 to 2,984 s each on 32 vCPUs (AMD EPYC).", "single points of a free atom or molecule in VASP, in several spin states (r²SCAN, HSE06) (1 atoms): 46 s on 16 vCPUs (AMD EPYC)."]}